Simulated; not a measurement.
{"series": "Responses to fields and strains: AlN with 4 Ca on cation sites and 4 X on cation sites, in a cell of 48 formula units, as a film at +1% strain", "what_changes": "the element X", "about": "These values are gathered from the members' own records, and the series may have further members that aren't given here. A pair of members is compared in the methods that have both. The methods disagree on it if two put it in opposite orders, each by more than any stated margin, and it's otherwise too close to tell if one is within that margin. Signs are counted likewise. A percentage is null where the mean size is within the margin. Agreement between methods doesn't show that they're right.", "quantities": [{"quantity": "the wurtzite phase's static permittivity along c", "methods_and_checks": ["DFT, for one domain at 0 K, from structures that the learned potential PET-MAD proposed. Each functional has its own relaxations. Against measurements, the static permittivity of stress-free cells in r²SCAN+rVV10 had errors of −35 to +15% (9 values) in AlN and its alloys."], "members": [{"member": "Ti", "r²SCAN+rVV10": 11.58, "r²SCAN": 11.62, "PBEsol": 12.5, "LDA": 12.2}, {"member": "Zr", "r²SCAN+rVV10": 11.61, "r²SCAN": 11.64, "PBEsol": 12.5, "LDA": 12.23}, {"member": "Hf", "r²SCAN+rVV10": 11.25, "r²SCAN": 11.28, "PBEsol": 12.12, "LDA": 11.84}, {"member": "Si", "r²SCAN+rVV10": 10.12, "r²SCAN": 10.14, "PBEsol": 10.85, "LDA": 10.6}], "agreement": {"margin": 0.05, "all methods": {"on_each_member's_sign": {"agree": 4, "disagree": 0}, "on_each_pair's_order": {"agree": 5, "disagree": 0, "too_close_to_tell": 1}}, "r²SCAN against r²SCAN+rVV10": {"on_each_member's_sign": {"agree": 4, "disagree": 0}, "on_each_pair's_order": {"agree": 5, "disagree": 0, "too_close_to_tell": 1}, "mean_difference": 0.03, "mean_absolute_difference_as_percent_of_the_mean_size": 0.3, "mean_absolute_difference_in_changes_between_members_as_percent_of_their_mean_size": 1.2}, "PBEsol against r²SCAN+rVV10": {"on_each_member's_sign": {"agree": 4, "disagree": 0}, "on_each_pair's_order": {"agree": 5, "disagree": 0, "too_close_to_tell": 1}, "mean_difference": 0.853, "mean_absolute_difference_as_percent_of_the_mean_size": 7.7, "mean_absolute_difference_in_changes_between_members_as_percent_of_their_mean_size": 12.3}, "LDA against r²SCAN+rVV10": {"on_each_member's_sign": {"agree": 4, "disagree": 0}, "on_each_pair's_order": {"agree": 5, "disagree": 0, "too_close_to_tell": 1}, "mean_difference": 0.578, "mean_absolute_difference_as_percent_of_the_mean_size": 5.2, "mean_absolute_difference_in_changes_between_members_as_percent_of_their_mean_size": 9.4}}}, {"quantity": "the wurtzite phase's e33, in C/m²", "methods_and_checks": ["DFT, for one domain at 0 K, from structures that the learned potential PET-MAD proposed. Each functional has its own relaxations. Against measurements, the constants e of stress-free cells in r²SCAN+rVV10 had errors of −13 to +24% (14 values) in AlN and its alloys."], "members": [{"member": "Ti", "r²SCAN+rVV10": 1.91, "r²SCAN": 1.86, "PBEsol": 2.04, "LDA": 2.13}, {"member": "Zr", "r²SCAN+rVV10": 1.97, "r²SCAN": 1.92, "PBEsol": 2.11, "LDA": 2.21}, {"member": "Hf", "r²SCAN+rVV10": 1.97, "r²SCAN": 1.91, "PBEsol": 2.1, "LDA": 2.19}, {"member": "Si", "r²SCAN+rVV10": 1.72, "r²SCAN": 1.66, "PBEsol": 1.8, "LDA": 1.87}], "agreement": {"margin": 0.015, "all methods": {"on_each_member's_sign": {"agree": 4, "disagree": 0}, "on_each_pair's_order": {"agree": 5, "disagree": 0, "too_close_to_tell": 1}}, "r²SCAN against r²SCAN+rVV10": {"on_each_member's_sign": {"agree": 4, "disagree": 0}, "on_each_pair's_order": {"agree": 5, "disagree": 0, "too_close_to_tell": 1}, "mean_difference": -0.055, "mean_absolute_difference_as_percent_of_the_mean_size": 2.9, "mean_absolute_difference_in_changes_between_members_as_percent_of_their_mean_size": 4.9}, "PBEsol against r²SCAN+rVV10": {"on_each_member's_sign": {"agree": 4, "disagree": 0}, "on_each_pair's_order": {"agree": 5, "disagree": 0, "too_close_to_tell": 1}, "mean_difference": 0.12, "mean_absolute_difference_as_percent_of_the_mean_size": 6.3, "mean_absolute_difference_in_changes_between_members_as_percent_of_their_mean_size": 22.2}, "LDA against r²SCAN+rVV10": {"on_each_member's_sign": {"agree": 4, "disagree": 0}, "on_each_pair's_order": {"agree": 5, "disagree": 0, "too_close_to_tell": 1}, "mean_difference": 0.208, "mean_absolute_difference_as_percent_of_the_mean_size": 11.0, "mean_absolute_difference_in_changes_between_members_as_percent_of_their_mean_size": 33.3}}}, {"quantity": "the wurtzite phase's d33 with its plane clamped, in pm/V", "methods_and_checks": ["DFT, for one domain at 0 K, from structures that the learned potential PET-MAD proposed. Each functional has its own relaxations. Against measurements, the constants d of stress-free cells in r²SCAN+rVV10 had errors of −22 to +28% (9 values) in AlN and its alloys."], "members": [{"member": "Ti", "r²SCAN+rVV10": 7.01, "r²SCAN": 6.79, "PBEsol": 8.28, "LDA": 8.32}, {"member": "Zr", "r²SCAN+rVV10": 7.43, "r²SCAN": 7.19, "PBEsol": 8.78, "LDA": 8.85}, {"member": "Hf", "r²SCAN+rVV10": 7.41, "r²SCAN": 7.17, "PBEsol": 8.7, "LDA": 8.74}, {"member": "Si", "r²SCAN+rVV10": 5.55, "r²SCAN": 5.4, "PBEsol": 6.35, "LDA": 6.33}], "agreement": {"margin": 0.05, "all methods": {"on_each_member's_sign": {"agree": 4, "disagree": 0}, "on_each_pair's_order": {"agree": 5, "disagree": 0, "too_close_to_tell": 1}}, "r²SCAN against r²SCAN+rVV10": {"on_each_member's_sign": {"agree": 4, "disagree": 0}, "on_each_pair's_order": {"agree": 5, "disagree": 0, "too_close_to_tell": 1}, "mean_difference": -0.212, "mean_absolute_difference_as_percent_of_the_mean_size": 3.1, "mean_absolute_difference_in_changes_between_members_as_percent_of_their_mean_size": 4.8}, "PBEsol against r²SCAN+rVV10": {"on_each_member's_sign": {"agree": 4, "disagree": 0}, "on_each_pair's_order": {"agree": 5, "disagree": 0, "too_close_to_tell": 1}, "mean_difference": 1.18, "mean_absolute_difference_as_percent_of_the_mean_size": 17.2, "mean_absolute_difference_in_changes_between_members_as_percent_of_their_mean_size": 27.6}, "LDA against r²SCAN+rVV10": {"on_each_member's_sign": {"agree": 4, "disagree": 0}, "on_each_pair's_order": {"agree": 5, "disagree": 0, "too_close_to_tell": 1}, "mean_difference": 1.21, "mean_absolute_difference_as_percent_of_the_mean_size": 17.7, "mean_absolute_difference_in_changes_between_members_as_percent_of_their_mean_size": 32.1}}}, {"quantity": "the wurtzite phase's thickness coupling kt², in %", "methods_and_checks": ["DFT, for one domain at 0 K, from structures that the learned potential PET-MAD proposed. Each functional has its own relaxations. Against measurements, the coupling of stress-free cells in r²SCAN+rVV10 had errors of −4 to +94% (7 values) in AlN and its alloys."], "members": [{"member": "Ti", "r²SCAN+rVV10": 11.6, "r²SCAN": 10.9, "PBEsol": 13.3, "LDA": 14.1}, {"member": "Zr", "r²SCAN+rVV10": 12.5, "r²SCAN": 11.8, "PBEsol": 14.3, "LDA": 15.3}, {"member": "Hf", "r²SCAN+rVV10": 12.8, "r²SCAN": 12.1, "PBEsol": 14.5, "LDA": 15.4}, {"member": "Si", "r²SCAN+rVV10": 9.6, "r²SCAN": 9.1, "PBEsol": 10.6, "LDA": 11.2}], "agreement": {"margin": 0.15, "all methods": {"on_each_member's_sign": {"agree": 4, "disagree": 0}, "on_each_pair's_order": {"agree": 5, "disagree": 0, "too_close_to_tell": 1}}, "r²SCAN against r²SCAN+rVV10": {"on_each_member's_sign": {"agree": 4, "disagree": 0}, "on_each_pair's_order": {"agree": 6, "disagree": 0}, "mean_difference": -0.65, "mean_absolute_difference_as_percent_of_the_mean_size": 5.6, "mean_absolute_difference_in_changes_between_members_as_percent_of_their_mean_size": 5.7}, "PBEsol against r²SCAN+rVV10": {"on_each_member's_sign": {"agree": 4, "disagree": 0}, "on_each_pair's_order": {"agree": 6, "disagree": 0}, "mean_difference": 1.55, "mean_absolute_difference_as_percent_of_the_mean_size": 13.3, "mean_absolute_difference_in_changes_between_members_as_percent_of_their_mean_size": 22.9}, "LDA against r²SCAN+rVV10": {"on_each_member's_sign": {"agree": 4, "disagree": 0}, "on_each_pair's_order": {"agree": 5, "disagree": 0, "too_close_to_tell": 1}, "mean_difference": 2.38, "mean_absolute_difference_as_percent_of_the_mean_size": 20.4, "mean_absolute_difference_in_changes_between_members_as_percent_of_their_mean_size": 35.2}}}, {"quantity": "the wurtzite phase's C33, in GPa", "methods_and_checks": ["DFT, for one domain at 0 K, from structures that the learned potential PET-MAD proposed. Each functional has its own relaxations. Against measurements, the stiffness of stress-free cells in r²SCAN+rVV10 had errors of −16 to +14% (19 values) in AlN and its alloys."], "members": [{"member": "Ti", "r²SCAN+rVV10": 273.0, "r²SCAN": 274.0, "PBEsol": 247.0, "LDA": 256.0}, {"member": "Zr", "r²SCAN+rVV10": 266.0, "r²SCAN": 266.0, "PBEsol": 240.0, "LDA": 249.0}, {"member": "Hf", "r²SCAN+rVV10": 266.0, "r²SCAN": 267.0, "PBEsol": 241.0, "LDA": 251.0}, {"member": "Si", "r²SCAN+rVV10": 309.0, "r²SCAN": 308.0, "PBEsol": 283.0, "LDA": 296.0}], "agreement": {"margin": 1.5, "all methods": {"on_each_member's_sign": {"agree": 4, "disagree": 0}, "on_each_pair's_order": {"agree": 5, "disagree": 0, "too_close_to_tell": 1}}, "r²SCAN against r²SCAN+rVV10": {"on_each_member's_sign": {"agree": 4, "disagree": 0}, "on_each_pair's_order": {"agree": 5, "disagree": 0, "too_close_to_tell": 1}, "mean_difference": 0.25, "mean_absolute_difference_as_percent_of_the_mean_size": 0.3, "mean_absolute_difference_in_changes_between_members_as_percent_of_their_mean_size": 5.1}, "PBEsol against r²SCAN+rVV10": {"on_each_member's_sign": {"agree": 4, "disagree": 0}, "on_each_pair's_order": {"agree": 5, "disagree": 0, "too_close_to_tell": 1}, "mean_difference": -25.8, "mean_absolute_difference_as_percent_of_the_mean_size": 9.2, "mean_absolute_difference_in_changes_between_members_as_percent_of_their_mean_size": 2.2}, "LDA against r²SCAN+rVV10": {"on_each_member's_sign": {"agree": 4, "disagree": 0}, "on_each_pair's_order": {"agree": 5, "disagree": 0, "too_close_to_tell": 1}, "mean_difference": -15.5, "mean_absolute_difference_as_percent_of_the_mean_size": 5.6, "mean_absolute_difference_in_changes_between_members_as_percent_of_their_mean_size": 10.3}}}]}